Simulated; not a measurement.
{"molecule": "TiOCl", "what": "The cross section and rate for the ionisation of chlorooxotitanium by electrons, with its polarisability, in the gas", "formula": "ClOTi", "about": "Each species is calculated as one molecule in vacuum, in its lowest form found. Molecules are chosen to fill series, and some have never been made.", "series": ["The ions of MOCl, in the gas", "The ions of Ti(O)X, in the gas", "The ions of TiOClₙ, in the gas"], "method": {"structure": "The lowest form found of the neutral, a doublet, from starts that the learned potential OrbMol-v2 proposed. It was relaxed in ωB97X-D3(BJ), in PySCF.", "cross_section": "The binary-encounter-Bethe (BEB) model of Kim and Rudd (Phys. Rev. A 50, 3954), a formula with no fitted constant, on the binding and kinetic energies of Hartree–Fock orbitals from PySCF 2.15.1. Those are in def2-TZVP. The level with the largest share (41%) of the orbital that ωB97X-D3(BJ)'s ion lacks is moved to ωB97M-V's vertical ionisation energy, as is any that lies above that, and the others keep Hartree–Fock's energies, which are often too deep. The rates depend strongly on those levels, so they're rougher than the peak. It's the total over all the ions that a collision gives, but leaves out excitation followed by autoionisation. Orbitals of like energies are listed together. Atoms beyond Ne have that basis uncontracted, and SBKJC core potentials, after Huo and Kim (Chem. Phys. Lett. 319, 576). Ionisation from those cores is left out.", "on_G₀W₀'s_levels": "The same sum, on ωB97X-D3(BJ)'s orbitals in that basis, with their binding energies from PySCF's G₀W₀ (density-fitted, by analytic continuation), and with no level moved. Each estimates a band of the photoelectron spectrum, without spin–orbit coupling, though beyond about 20 eV a real band often breaks up into satellites. Levels that DFT puts deeper than 40 eV only keep DFT's energies, and are marked so. A level's make-up is Löwdin's, in the free atoms' orbitals. Each spin has levels of its own, which only roughly stand for the ion's multiplets.", "dipole_and_polarisability": "ωB97M-V without its VV10 term, in PySCF, with all electrons in x2c-TZVPPall and diffuse functions. The polarisability is the electronic part alone, from the dipole in small static fields."}, "checks_against_measurements": ["On 1 measured peak cross section of a transition metal's compound, BEB on Hartree–Fock's levels is off by 0.30 Å² (2.0%), but that is too few to judge. BEB on G₀W₀'s levels is off by 9.7%.", "The rates, and the cross sections away from the peak, aren't checked.", "On 23 measured first photoelectron bands of transition metals' compounds (mostly closed shells), G₀W₀ is off by a mean of 0.25 eV (2.6%) and at most 0.7 eV, which passes the limit of 5% that was set beforehand. Their deeper levels aren't checked.", "On 16 measured polarisabilities (of hydrides, halides, three metallocenes and OsO4), ωB97M-V is off by a mean of 0.31 Å³ (3.6%), which passes the limit of 6% that was set beforehand, as do its trends. It had no case like this one, so this counts as unchecked."], "doubts": ["Some of these results are doubtful; see the notes after them."], "vertical_ionisation_energy_eV": {"ωB97M-V": 8.79, "PBE0-D3(BJ)": 8.69, "r²SCAN-D4": 8.41, "B2GP-PLYP-D3(BJ)": 8.24, "CCSD(T)": 8.33}, "Hartree–Fock_orbitals_[binding_eV,kinetic_eV,electrons]": [[11.5, 53.9, 1, "moved to the ionisation energy"], [11.7, 47.7, 1], [11.9, 30.1, 1], [11.9, 37.2, 1], [12.1, 24.3, 1], [12.4, 41.0, 2], [12.6, 62.1, 1], [12.9, 56.4, 2], [13.1, 73.6, 1], [13.7, 46.4, 2], [28.3, 15.9, 2], [31.2, 82.5, 1], [32.0, 84.5, 1], [48.7, 65.3, 2], [51.3, 63.1, 2], [52.2, 65.4, 2], [79.6, 36.7, 1], [81.6, 36.7, 1], [557.9, 794.6, 2]], "BEB_cross_section_Å²": {"10 eV": 0.077, "12 eV": 0.222, "15 eV": 1.35, "20 eV": 3.3, "30 eV": 5.7, "50 eV": 7.69, "70 eV": 8.21, "100 eV": 8.12, "200 eV": 6.64, "500 eV": 4.01, "1000 eV": 2.46}, "its_peak": {"eV": 78, "Å²": 8.25}, "BEB_rate_coefficient_for_Maxwellian_electrons_m³_per_s": {"kT = 2 eV": {"value": 2.1e-16, "with_the_methods'_highest_and_lowest_ionisation_energies": [2.1e-16, 2.5e-16]}, "kT = 3 eV": {"value": 1.7e-15, "with_the_methods'_highest_and_lowest_ionisation_energies": [1.7e-15, 1.9e-15]}, "kT = 5 eV": {"value": 1.1e-14, "with_the_methods'_highest_and_lowest_ionisation_energies": [1.1e-14, 1.2e-14]}, "kT = 10 eV": {"value": 5.8e-14, "with_the_methods'_highest_and_lowest_ionisation_energies": [5.8e-14, 6e-14]}}, "on_G₀W₀'s_levels": {"G₀W₀_levels_[binding_eV,kinetic_eV,electrons,make-up]": [[8.6, 95.9, 1, "84% Ti 3d"], [11.1, 41.5, 2, "66% Cl 3p, 29% O 2p"], [11.3, 26.4, 2, "86% Cl 3p"], [11.6, 40.0, 2, "55% Cl 3p, 33% O 2p"], [12.0, 56.6, 1, "65% O 2p, 25% Ti 3d"], [12.0, 61.1, 3, "63% O 2p, 22% Ti 3d"], [12.7, 44.4, 2, "48% Cl 3p, 30% O 2p"], [23.6, 16.4, 2, "92% Cl 3s"], [27.0, 85.2, 2, "82% O 2s"], [42.9, 64.6, 2, "100% Ti 3p", "DFT's"], [44.5, 63.7, 4, "96% Ti 3p", "DFT's"], [69.0, 36.4, 2, "98% Ti 3s", "DFT's"], [522.1, 793.9, 2, "100% O 1s", "DFT's"]], "BEB_cross_section_Å²": {"10 eV": 0.0593, "12 eV": 0.338, "15 eV": 1.8, "20 eV": 3.91, "30 eV": 6.54, "50 eV": 8.66, "70 eV": 9.19, "100 eV": 9.04, "200 eV": 7.35, "500 eV": 4.42, "1000 eV": 2.71}, "its_peak": {"eV": 77, "Å²": 9.21}, "BEB_rate_coefficient_for_Maxwellian_electrons_m³_per_s": {"kT = 2 eV": 2.7e-16, "kT = 3 eV": 2.2e-15, "kT = 5 eV": 1.4e-14, "kT = 10 eV": 6.8e-14}, "agreement": "Its first level, at 8.60 eV, is 2% below ωB97M-V's vertical ionisation energy. Its peak is 12% above that on Hartree–Fock's levels, and its rate at kT = 3 eV is 25% above theirs."}, "in_ωB97M-V": {"dipole_moment_D": 4.46, "mean_polarisability_Å³": "It has no value, since the dipole didn't change linearly with the field."}, "atoms_in_ωB97X-D3(BJ)_Å": "Ti 0.000 0.000 0.000; O -0.493 -1.530 -0.022; Cl 1.745 1.186 0.929", "notes_on_the_results": {"doubts": ["ωB97M-V is 0.45 eV from CCSD(T) for the vertical ionisation energy, so the main value is unsure."]}, "run_times": ["ωB97X-D3(BJ) relaxations of a neutral species, with its vibrations, and its single points in four functionals and with spin–orbit coupling, and its ions at that structure, its Hartree–Fock orbitals and its dipole in small fields, in PySCF (3 atoms): 356 s on 4 vCPUs (AMD EPYC).", "ωB97X-D3(BJ) single points of a neutral and its cation, with the neutral's Hartree–Fock orbitals and G0W0 levels, in PySCF (3 atoms): 46 s on 4 vCPUs (Intel Xeon)."]}